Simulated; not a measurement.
{"material": "amorphous Zn₇₉Ga₂₁ oxide", "nominal_atomic_percent": {"Ga": 9.98, "O": 52.49, "Zn": 37.53}, "how_its_cells_were_made": "The learned potential PET-MAD-S 1.6 cooled 6 melts of about 100 atoms (starting temperature 2700 to 3100 K) at 59 to 68 K/ps, with its pressure corrected to DFT's, to 45% of their starting temperature, and then to 300 K in a few ps. VASP, in r²SCAN+rVV10 without spin, then relaxed each glass's atoms and volume at 0 K. Springs kept the hot anions from pairing. So fast a quench leaves more disorder than a real glass has, and the composition may really crystallise or unmix.", "cells": 6, "density": {"method": "The volume that VASP's r²SCAN+rVV10 gave after the learned potential's quench.", "known_error": "It was 4% from the measured density (root mean square) in 45 oxide glasses and dense films.", "g_per_cm3": 5.33}, "thermal_conductivity": {"method": "Calculated by the harmonic theory of Allen and Feldman, in r²SCAN+rVV10 without spin, by our plane-wave PAW DFT code. That relaxed each cell's atoms again at its volume, to 0.003 eV/Å, and found its force constants by perturbation theory, at 500 eV and Γ. They were interpolated to 4×4×4 wavevectors, with the long-ranged forces of the Born charges. A mode's diffusivity sums its couplings to the others by the heat flux, and we gave that sum's delta function a Gaussian's standard deviation of 0.89 to 0.96 meV, which is four spacings of the lower half of the modes. The modes have Bose–Einstein statistics, and the structure is frozen at every temperature. Anharmonicity, the long free paths of sound waves, any electrons' heat and a film's interfaces are left out.", "known_error": "It usually reads low, and it failed its check on films. For about 55 bulk oxide glasses at room temperature, it gave a median 0.8 of the measured value, and 0.65 to 1.1 for eight in ten. About a quarter of those were measured as diffusivities, which we multiplied by our own heat capacities. For 19 oxide and nitride films the median was 0.8 too, but that range was 0.5 to 1.6, and it predicted the changes between one laboratory's films no better than assuming none. In–Zn and In–Ga–Zn oxides read 0.45 to 0.75, and no oxide of Hf or Zr could be checked. Other temperatures are nearly unchecked, and the cold values can be much lower still, as Si₃N₄'s was at 100 K.", "numerical_tests": "In tests on three to fourteen oxide cells each, other k-points, a higher cutoff or HSE06 moved the value at 300 K by under 2%. Twice the atoms moved Al₂O₃'s by 2%, and SiO₂'s by −1 ± 8%. VASP's force constants, with our own sum, agreed within 3% in two cells.", "cautions": ["Some of these results are doubtful; see the notes after them."], "at_300_k_w_per_m_k": 0.743, "its_standard_error_over_the_cells": 0.01, "by_cell_at_300_k_w_per_m_k": {"1": 0.69, "2": 0.773, "3": 0.786, "4": 0.743, "5": 0.746, "6": 0.72}, "thermal_diffusivity_at_300_k_mm2_per_s": 0.282, "by_temperature_w_per_m_k": {"100 K": 0.468, "150 K": 0.585, "200 K": 0.659, "250 K": 0.709, "300 K": 0.743, "400 K": 0.784, "500 K": 0.806, "600 K": 0.819}, "notes_on_the_results": {"cautions": ["In cell 3, the Bragg reflections are near or over our limit for a glass, so there may be some crystalline order."]}}, "minimum_thermal_conductivity": {"method": "Cahill and Pohl's formula, for comparison, with the speeds of sound from Voigt's averages of VASP's r²SCAN+rVV10 elastic constants. For those a learned potential proposed how the ions follow a strain.", "known_error": "For about 75 oxides and nitrides, the value at 300 K was a median 1.0 times the measured one, and 0.7 to 1.6 for eight in ten. Such cells' Young's moduli average about a fifth under the measured ones, so the speeds are probably a tenth low.", "longitudinal_and_transverse_speeds_km_per_s": [4.97, 2.42], "at_300_k_w_per_m_k": 0.91, "at_high_temperature_w_per_m_k": 1.0}, "thermodynamics": {"method": "Our harmonic sums over the same r²SCAN+rVV10 modes of our DFT code, at constant volume.", "known_error": "They weren't checked against measurements. They leave out anharmonicity, expansion, the glass transition and the configurational entropy.", "heat_capacity_j_per_g_k": {"100 K": 0.237, "150 K": 0.332, "200 K": 0.404, "250 K": 0.457, "300 K": 0.495, "400 K": 0.542, "500 K": 0.569, "600 K": 0.585}, "vibrational_entropy_at_300_k_j_per_k_and_mole_of_atoms": 23.1, "zero_point_energy_mev_per_atom": 60.6}, "vibrations": {"method": "Our sums over the same harmonic r²SCAN+rVV10 modes and Allen–Feldman diffusivities of our DFT code, with the cells pooled. A participation ratio is 1 where all atoms share a mode's energy equally.", "known_error": "They weren't checked against measurements. In four cells of various glasses, VASP's wavenumbers agreed within about 5 cm⁻¹ (root mean square). So small a cell describes the lowest band poorly, and overstates a localised mode's participation ratio.", "columns": ["per cent of the modes", "their mean diffusivity in mm²/s", "per cent of the conductivity at 300 K", "their mean participation ratio at Γ", "per cent of the infrared intensity at Γ, by the Born charges of every cell"], "by_wavenumber_per_cm": {"0 to 50": [2.1, 0.784, 7.4, 0.2, 0.3], "50 to 100": [11.3, 0.422, 21.2, 0.33, 1.2], "100 to 150": [14.3, 0.389, 24.1, 0.37, 2.1], "150 to 200": [9.6, 0.346, 14.0, 0.4, 3.3], "200 to 250": [8.0, 0.278, 9.1, 0.39, 3.3], "250 to 300": [6.8, 0.168, 4.5, 0.33, 4.2], "300 to 350": [5.6, 0.127, 2.6, 0.25, 9.9], "350 to 400": [5.7, 0.143, 2.8, 0.21, 15.9], "400 to 450": [5.4, 0.162, 2.8, 0.19, 15.6], "450 to 500": [6.2, 0.179, 3.3, 0.2, 13.6], "500 to 550": [6.4, 0.18, 3.2, 0.2, 9.8], "550 to 600": [5.9, 0.167, 2.4, 0.19, 7.7], "600 to 650": [4.9, 0.133, 1.5, 0.14, 4.8], "650 to 700": [3.9, 0.096, 0.8, 0.1, 4.0], "700 to 750": [2.8, 0.064, 0.3, 0.06, 3.1], "750 to 800": [0.9, 0.015, 0.0, 0.03, 1.0], "800 to 850": [0.1, 0.028, 0.0, 0.02, 0.2]}}, "dielectric_response": {"method": "Perturbation theory in r²SCAN+rVV10 by our DFT code, on a shifted 2×2×2 mesh, with the ions' part from the harmonic modes at Γ. One soft mode can dominate that part in a cell, so these are medians over every cell.", "known_error": "These weren't themselves checked against measurements. In 356 oxide cells both constants were a median 2% above those of a method in VASP, whose static constant erred by about 25% against measured oxides. That one was 1.6 to 1.8 times too high for five of nine films with much La or Zr, and only 0.4 to 0.6 of the four highest measured constants, those of Nb₂O₅, SrTa₂O₆, LaLuO₃ and a bismuth borate.", "electronic_dielectric_constant": 4.01, "static_dielectric_constant": 12.5, "mean_born_charges_e": {"Ga": 2.79, "O": -2.01, "Zn": 2.07}}, "run_times": ["r²SCAN+rVV10 relaxation, perturbation theory with a field and Allen–Feldman sums in our DFT code, 6 runs (99 to 101 atoms): 562 to 767 s each on 16 vCPUs (AMD EPYC)."]}